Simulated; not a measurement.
{"formula": "TaPd12Au3", "space_group": "P4/mmm", "property": "relaxed structure and formation energy", "method": {"name": "r²SCAN", "program": "dft", "known_error": "On alloys and other crystals with few anions or none in our tests, it missed measured formation enthalpies by 0.05 eV per atom and volumes by 1.5% on average. Its competing phases and elements may have used any of our builds. Put on one zero, their energies agreed within 0.13 meV per atom in nine of ten, but about one magnetic run in fifty ended in another state."}, "notes": ["A learned potential took the relaxation's first steps, and DFT finished it. No distortion of lower symmetry was looked for, except any that an order of spins or orbitals brings, so the crystal may be unstable against one.", "The values with spin–orbit coupling rest on a further run, with no atom moved and the spins started along c. All the others leave it out.", "The hull is built from a list of measured and predicted phases of these elements, in the same method. Most of those were relaxed by a learned potential and then loosely by DFT, which in a few left the potential's cell as it was.", "In our tests the cohesive energies of 22 transition metals missed by 0.4 eV per atom on average, and a compound carries its elements' errors in proportion.", "The states at the Fermi level are averaged over about 0.1 eV.", "A label such as Pd1 counts that element's sites, in the structure's order.", "The formation energy is relative to bcc Ta, fcc Pd (ferromagnetic in r²SCAN, unlike the real metal; the moments lower that metal by about 10 meV per Pd atom) and fcc Au.", "Our list of phases has no other structure of this formula, so none was compared."], "caution": "Some of these results are doubtful; see the notes after them.", "values": {"formation_energy_eV_per_atom": -0.204, "energy_above_hull_meV_per_atom": 22, "cohesive_energy_eV_per_atom": 4.42, "band_gap_eV": 0.0, "states_at_fermi_level_per_eV_per_atom": 0.77, "unenhanced_sommerfeld_coefficient_mJ_per_K2_per_mol_of_atoms": 1.81, "density_g_per_cm3": 13.74, "volume_Å3_per_atom": 15.47, "magnetic_order": "ferromagnetic", "kind_of_order_is_decided_in_this_method": false, "net_moment_μB_per_formula_unit": 1.08, "formation_energy_with_spin_orbit_eV_per_atom": -0.208, "band_gap_with_spin_orbit_eV": 0.0, "states_at_fermi_level_with_spin_orbit_per_eV_per_atom": 0.82, "dimensions_of_bonding": 3, "is_polar": false, "nearest_neighbours_Å": {"Pd–Pd": 2.73, "Ta–Pd": 2.73, "Pd–Au": 2.8}, "neighbours": {"Ta": "12 Pd (8 at 2.73 and 4 at 2.80 Å) [cuboctahedron]", "Pd1": "8 Pd at 2.73 Å and 4 Ta at 2.80 Å [cuboctahedron]", "Pd2 and Pd3": "4 Au at 2.80 Å and 8 Pd at 2.80 to 2.84 Å [cuboctahedron]", "Pd4": "2 Ta at 2.73 Å, 8 Pd (2 at 2.73, 4 at 2.80 and 2 at 2.84 Å) and 2 Au at 2.86 Å [cuboctahedron]", "Pd5": "8 Pd (6 at 2.80 and 2 at 2.83 Å) and 4 Au (2 at 2.80 and 2 at 2.81 Å) [cuboctahedron]", "Au1 and Au2": "12 Pd at 2.80 to 2.86 Å [cuboctahedron]"}, "shortest_distances_of_other_pairs_Å": {"Ta–Au": 3.94, "Ta–Ta": 3.95, "Au–Au": 3.95}, "lowest_mixture_of_other_formulas": [{"formula": "TaPd8", "space_group": "I4/mmm", "share_of_atoms": 0.562, "formation_energy_eV_per_atom": -0.328, "structure_is_from": "OQMD"}, {"formula": "PdAu", "space_group": "I4_1/amd", "share_of_atoms": 0.312, "formation_energy_eV_per_atom": -0.111, "structure_is_from": "our own calculations"}, {"formula": "Pd3Au", "space_group": "Pm-3m", "share_of_atoms": 0.125, "formation_energy_eV_per_atom": -0.055, "structure_is_from": "the Materials Project"}], "energy_above_that_mixture_meV_per_atom": 22}, "structure": {"cell": {"a": 3.953, "c": 15.842}, "sites": [["Ta", "1a", 0, 0, 0], ["Pd", "1c", 0.5, 0.5, 0], ["Pd", "1d", 0.5, 0.5, 0.5], ["Pd", "2h", 0.5, 0.5, 0.2473], ["Pd", "4i", 0, 0.5, 0.1185], ["Pd", "4i", 0, 0.5, 0.3749], ["Au", "1b", 0, 0, 0.5], ["Au", "2g", 0, 0, 0.249]], "relaxed_in": "r²SCAN", "before_relaxation": {"source": "a calculated one from the Alexandria database", "space_group": "P4/mmm", "cell": {"a": 3.991, "c": 16.01}, "sites": [["Ta", "1a", 0, 0, 0], ["Pd", "1c", 0.5, 0.5, 0], ["Pd", "1d", 0.5, 0.5, 0.5], ["Pd", "2h", 0.5, 0.5, 0.2472], ["Pd", "4i", 0, 0.5, 0.1183], ["Pd", "4i", 0, 0.5, 0.3746], ["Au", "1b", 0, 0, 0.5], ["Au", "2g", 0, 0, 0.2488]]}}, "notes_on_the_results": {"notes": ["The magnetic order is undecided, since the lowest states are too close to rank with confidence. DFT often gives a metal weak moments that the real one lacks, so this one's may not be real."]}, "run_times": {"relaxation_and_ground_state": ["The learned potential PET-MAD, first guess at the structure, which DFT may not use (16 atoms): 18 s on 4 vCPUs (AMD EPYC).", "r²SCAN single point, 2 runs (16 atoms): 20 s (32 k-points, spin-polarised) and 21 s (243 k-points, light settings) on 4 vCPUs (Intel Xeon).", "r²SCAN single point, 12 runs (spin-polarised): from 17 s (16 atoms, 200 k-points, light settings) to 3.4 min (32 atoms, 576 k-points) on 16 vCPUs (Intel Xeon), summing to 13 min.", "r²SCAN relaxation (16 atoms, 196 k-points, spin-polarised, 5 steps): 28 s on 16 vCPUs (Intel Xeon).", "r²SCAN single point with band energies (16 atoms, 1,152 k-points, bands at 111 k-points, spin-polarised): 79 s on 16 vCPUs (Intel Xeon).", "r²SCAN single point with density of states (16 atoms, 98 k-points, 784-point k-mesh for the density of states, spin-polarised): 24 s on 16 vCPUs (Intel Xeon).", "r²SCAN+SOC single point with density of states (16 atoms, 98 k-points, 784-point k-mesh for the density of states): 1.9 min on 16 vCPUs (Intel Xeon).", "Together these used 4.7 vCPU-hours."]}}